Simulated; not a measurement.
{"formula": "CoFe3(PO4)4", "space_group": "Pm", "property": "refractive index and optical absorption", "method": {"name": "r²SCAN+U by independent particles, moved to HSE06's gap, without excitons, local fields, phonons or spin–orbit coupling", "program": "dft", "known_error": "We have no test on magnets, and in our tests on 54 other crystals with direct gaps over 1.2 eV, it missed the refractive index measured below the gap by 3% on average."}, "notes": ["In a magnet one shift for all transitions is crude, and those within an ion's own shell, which colour many such crystals, are missing.", "The onsets share the error of HSE06's gap. In our tests on 44 magnetic insulators of 3d metals, HSE06 missed the measured gap, mostly an edge of absorption, by 0.7 eV on average, and was usually too wide.", "Coordinates of k are in the reciprocal axes of the conventional cell.", "The remaining notes are on the crystal's structure and ground state.", "In our tests on oxides, the gap in r²SCAN with a U missed measured ones by 0.5 eV on average, and was about as often too wide as too narrow.", "r²SCAN+U can choose the wrong magnetic order, or give one to a crystal that really has none."], "values": {"refractive_index_at_long_wavelengths": 1.88, "electronic_permittivity": 3.53, "refractive_index_at_589_nm": 1.96, "refractive_index_at_589_nm_by_polarisation": {"along b": 1.88, "at 29° from a": 1.92, "at 30° from c": 2.06}, "birefringence_at_long_wavelengths": 0.136, "birefringence_at_589_nm": 0.184, "abbe_number": 12, "onset_of_direct_absorption_at_1_per_μm_eV": 2.94, "onset_above_band_gap_eV": 0.17, "onset_of_direct_absorption_at_10_per_μm_eV": 3.26, "direct_absorption_at_589_nm_per_μm": 0, "efficiency_of_an_ideal_solar_cell_0.5_μm_thick_by_direct_absorption_percent": 5.3}, "structure": {"cell": {"a": 4.805, "b": 5.815, "c": 9.789, "beta": 90.51}, "sites": [["Co", "1a", -0.0262, 0, 0.0121], ["Fe", "1a", 0.3828, 0, 0.5113], ["Fe", "1b", 0.4803, 0.5, 0.0563], ["Fe", "1b", 0.8857, 0.5, 0.5593], ["P", "1a", 0.53, 0, 0.1884], ["P", "1a", 0.8349, 0, 0.6925], ["P", "1b", 0.0385, 0.5, 0.8785], ["P", "1b", 0.3293, 0.5, 0.3778], ["O", "1a", 0.1445, 0, 0.6678], ["O", "1a", 0.2159, 0, 0.1616], ["O", "1a", 0.5839, 0, 0.341], ["O", "1a", 0.7779, 0, 0.8458], ["O", "1b", 0.0958, 0.5, 0.7261], ["O", "1b", 0.268, 0.5, 0.2261], ["O", "1b", 0.64, 0.5, 0.4043], ["O", "1b", 0.7282, 0.5, 0.903], ["O", "2c", 0.1888, 0.2945, 0.9508], ["O", "2c", 0.1829, 0.2948, 0.4528], ["O", "2c", 0.6767, 0.2059, 0.1165], ["O", "2c", 0.6849, 0.2047, 0.6188]], "relaxed_in": "r²SCAN+U (U = 2.3 eV on Co and 2.5 eV on Fe)", "starting_structure": "a calculated one from the Materials Project"}, "ground_state": {"method": "r²SCAN+U", "program": "dft", "energy_above_hull_meV_per_atom": 20, "magnetic_order": "ferrimagnetic", "kind_of_order_is_decided_in_this_method": false}, "notes_on_the_results": {"notes": ["Every transition is moved up by 1.30 eV, which makes the least direct gap 2.81 eV, as in HSE06. The band gap in HSE06 is 2.78 eV, and without phonons nothing is absorbed between the two.", "The transition across r²SCAN+U's least direct gap, at the zone-boundary point k = (0.5, 0.5, 0), is forbidden or nearly so: its Kane energy 2|p|²/m is under 0.01 eV. No transition at that point up to 3.0 eV higher has a mean Kane energy of 1 eV.", "Some polarisation reaches 1 per μm at 2.93 eV, and at 3.07 eV all of them do, a spread of 0.14 eV. The first polarisation lies at 41° from a and the last at 41° from c, 89° apart.", "Up to 10 eV, the mean ε₂, smoothed by 0.1 eV, has peaks of 1.0 at 3.3 eV, 3.2 at 4.8 eV and 2.5 at 6.0 eV.", "Sunlight (AM1.5G) offers 3.3 mA/cm² above the band gap of 2.78 eV, of which a film 500 nm thick on a mirror, with no reflection at its front, absorbs 2.3. With only the radiative loss of a perfect absorber with that gap, a film's efficiency would be 5.3%."]}, "run_times": {"this_property": ["HSE06 single point with band energies (24 atoms, 30 k-points, bands at 6 k-points, spin-polarised): 88 s on 16 vCPUs (AMD EPYC).", "r²SCAN+U single point with independent-particle optics (24 atoms, 168 k-points, 84-point k-mesh for the optics, 175 bands, k·p interpolation between the k-points, spin-polarised): 1.7 min on 16 vCPUs (AMD EPYC).", "r²SCAN+U single point with independent-particle optics (24 atoms, 168 k-points, 1 k-point for the optics, 53 empty bands, spin-polarised): 1.8 min on 16 vCPUs (AMD EPYC).", "Together these used 79 vCPU-minutes."]}}